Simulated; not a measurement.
{"formula": "In2GaAs3", "space_group": "I-4m2", "property": "vacancy", "of": {"defect": "As vacancy", "site": ["As", "2c", 0, 0.5, 0.25], "charge": 0}, "method": {"name": "r²SCAN+rVV10 supercell, relaxed in a fixed cell", "program": "dft", "known_error": "In 25 pure metals the vacancy's energy was 0.3 eV from the measured one on average and up to 1.1 eV off, and five vacancies other than O's in compounds with a gap were 0.2 to 1.1 eV too low; no alloy or metallic compound was checked, and of magnetic compounds only two oxides, whose O vacancies were 0.3 and 0.9 eV too high."}, "notes": ["It is in a supercell of 60 atoms that repeats every 11.1 Å.", "In the compound the chemical potential of As is at most its element's, and wherever it is lower, the vacancy costs less by as much.", "Only the neutral defect was calculated, though in a crystal with a gap a charged one may cost less.", "An element's sites are numbered in the order in which the structure lists them."], "caution": "The crystal's structure or ground state is in some doubt; see the notes after the results.", "structure": {"cell": {"a": 4.19, "c": 17.892}, "sites": [["In", "4e", 0, 0, 0.3373], ["Ga", "2a", 0, 0, 0], ["As", "2c", 0, 0.5, 0.25], ["As", "4f", 0, 0.5, 0.5748]], "relaxed_in": "r²SCAN+rVV10", "starting_structure": "a calculated one from the Materials Project"}, "values": {"formation_energy_with_its_atom_put_in_its_element_eV": 2.42, "the_same_with_no_atom_moved_eV": 2.76, "element_as": "grey As (space group R-3m)", "change_of_net_moment_muB": null}, "ground_state": {"method": "r²SCAN+rVV10", "program": "dft", "energy_above_hull_meV_per_atom": 21, "magnetic_order": "none"}, "notes_on_the_results": {"notes": ["Of the sites that DFT relaxed, the cheapest is As1. In the unrelaxed cell, electrons or holes crowd the bands, for which our own rough estimate has taken 0.55 eV off. Without such corrections, relaxing gains 0.90 eV.", "Relaxing moves the nearest atoms: 4 In by 0.39 Å inwards on average. The distances that shorten by 0.4 Å or more, to under 3.6 Å, are 2 In–In from 4.19 to 3.15 Å.", "It has no moment in this cell, where both spins share an odd number of electrons equally, though a lone vacancy would have at least one unpaired. The crystal's gap in r²SCAN+rVV10 is 0.25 eV, and the vacancy leaves 1.0 electrons in it, about 0.1 eV above the valence band (from −0.2 to 0.4 eV in this cell), and 1.0 empty states in it, about 0.1 eV above the valence band (from −0.2 to 0.4 eV in this cell).", "A learned potential (PET-OMat) gave DFT its first guesses, and found no other low minimum by pushing the atoms around this vacancy. From the undistorted crystal, DFT reached the same energy. Also relaxed: As2, 0.27 eV higher (its largest move is In's 0.73 Å, its shortest new contact is In–In at 3.07 Å and its highest filled level lies about 0.5 eV above the valence band).", "The remaining notes are on the crystal's structure and ground state.", "In r²SCAN+rVV10, a gap as narrow as this crystal's is often half the real one, or less."]}, "run_times": {"this_property": ["The learned potential PET-OMat, relaxations of a supercell with a vacancy (59 atoms, 2 defect positions): 33 s on 16 vCPUs (Intel Xeon).", "r²SCAN+rVV10 relaxation in a fixed cell, 7 runs (8 k-points): from 53 s (59 atoms, 5 steps) to 2.0 min (59 atoms, 13 steps) on 16 vCPUs (Intel Xeon), summing to 9.6 min.", "r²SCAN+rVV10 single point, 12 runs: from 12 s (6 atoms, 360 k-points) to 4.2 min (59 atoms, 36 k-points) on 16 vCPUs, summing to 19 min.", "r²SCAN+rVV10 single point (6 atoms, 80 k-points): 9 s on 4 vCPUs (Intel Xeon).", "Together these used 7.7 vCPU-hours.", "Its runs, timed or not, include those on the perfect crystal, but not any shared ones behind its element's energy."]}}